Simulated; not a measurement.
{"formula": "BaLu2CuO5", "space_group": "Pnma", "property": "electric field gradients and quadrupole couplings", "method": {"name": "r²SCAN+U (U = 3 eV on Cu)", "program": "dft", "known_error": "In our tests on 74 crystals, none a known magnet or with a U, 83 quadrupole couplings lay typically 10% from the measured ones, but small ones can be far off, and in four salts with nearly degenerate d orbitals Fe's Mössbauer splittings were mostly 1.6 to 3 times too large."}, "notes": ["The gradients are for atoms at rest. Vzz is the tensor's principal value of largest size. A coupling is the size of eQVzz/h, for the isotope's tabulated quadrupole moment Q (Stone, IAEA, INDC(NDS)-0833, 2021). A site's number counts its element's sites in the structure's order.", "Spin–orbit coupling is left out, which can move the gradients at and beside Lu. In our tests it moved some heavy elements' by next to nothing, and Bi's in Bi₂Se₃ by over half.", "The gradients are those of the magnetic state, whose order, uneven filling of the orbitals or slight distortion can give a site a gradient or an asymmetry that the structure's symmetry forbids. Where it makes a site's atoms differ, the largest is given. An NQR line leaves out the hyperfine field of that order, which would split it.", "The remaining notes are on the crystal's structure and ground state.", "In our tests on ten oxides and oxychlorides of divalent Cu, the gap in r²SCAN with a U missed measured ones by 0.4 eV on average, and was from 1.0 too narrow to 0.4 too wide.", "r²SCAN+U can choose the wrong magnetic order, or give one to a crystal that really has none."], "caution": "The crystal's structure or ground state is in some doubt; see the notes after the results.", "structure": {"cell": {"a": 12, "b": 5.595, "c": 7.044}, "sites": [["Ba", "4c", 0.0959, 0.25, 0.0712], ["Lu", "4c", 0.2118, 0.25, 0.617], ["Lu", "4c", 0.4261, 0.25, 0.8979], ["Cu", "4c", 0.3399, 0.25, 0.2863], ["O", "4c", 0.3986, 0.25, 0.5862], ["O", "8d", 0.0677, 0.5043, 0.662], ["O", "8d", 0.2277, 0.0024, 0.3597]], "relaxed_in": "r²SCAN+U (U = 3 eV on Cu)", "starting_structure": "a measured one from the Crystallography Open Database"}, "values": {"sites": {"Ba": {"Vzz_1e21_V_per_m2": 11.2, "asymmetry": 0.18, "isotope": "137Ba", "quadrupole_coupling_size_MHz": 63.8, "highest_NQR_line_MHz": 32.1}, "Lu1": {"Vzz_1e21_V_per_m2": -10.5, "asymmetry": 0.39, "isotope": "175Lu", "quadrupole_coupling_size_MHz": 883, "highest_NQR_line_MHz": 186}, "Lu2": {"Vzz_1e21_V_per_m2": -11.1, "asymmetry": 0.02, "isotope": "175Lu", "quadrupole_coupling_size_MHz": 933, "highest_NQR_line_MHz": 200}, "Cu": {"Vzz_1e21_V_per_m2": -13.1, "asymmetry": 0.01, "Vzz_axis": "at 81° to its shortest bond (to O)", "isotope": "63Cu", "quadrupole_coupling_size_MHz": 69.9, "highest_NQR_line_MHz": 34.9}, "O1": {"Vzz_1e21_V_per_m2": 2.17, "asymmetry": 0.09, "isotope": "17O", "quadrupole_coupling_size_MHz": 1.35, "highest_NQR_line_MHz": 0.403}, "O2": {"Vzz_1e21_V_per_m2": 4.79, "asymmetry": 0.28, "isotope": "17O", "quadrupole_coupling_size_MHz": 2.96, "highest_NQR_line_MHz": 0.876}, "O3": {"Vzz_1e21_V_per_m2": 4.72, "asymmetry": 0.2, "isotope": "17O", "quadrupole_coupling_size_MHz": 2.92, "highest_NQR_line_MHz": 0.87}}}, "ground_state": {"method": "r²SCAN+U", "program": "dft", "energy_above_hull_meV_per_atom": 0, "magnetic_order": "antiferromagnetic"}, "notes_on_the_results": {"notes": ["Among the atoms of Cu, Vzz lies along 2 different directions.", "By Löwdin's projections, Cu's d orbitals hold 9.31 electrons, and dxy + dx²−y² − (dxz + dyz)/2 − dz² is −0.56, with z along the axis of Vzz. These counts move charge from anions to cations, so they compare only between sites with like neighbours, and to about 0.03 electron. A positive imbalance makes Vzz more positive, but uneven p orbitals, which aren't counted, often outweigh it.", "The remaining notes are on the crystal's structure and ground state.", "The electrons with a U may settle in several states, and this is the lowest that a search found in this cell."]}, "run_times": {"this_property": ["r²SCAN+U single point with electric field gradients (72 atoms, 48 k-points, spin-polarised): 4.5 min on 16 vCPUs (AMD EPYC).", "r²SCAN+U single point (72 atoms, 48 k-points, spin-polarised): 7.5 min on 16 vCPUs (AMD EPYC).", "Together these used 3.2 vCPU-hours."]}}